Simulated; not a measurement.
{"material": "Pt₃Sn(111) on BaO(001) (rock salt structure)", "family": "metal films on oxides and halides", "design": {"metal": "Pt3Sn(111)", "substrate": "BaO(001)"}, "interface": "Pt₃Sn(111) on BaO(001) (rock salt structure)", "metal_structure": "L1₂", "model": "A clean film on a clean face, at 0 K. It is strained to a common cell with at least six of its atoms to a layer, and never to a smaller one or a multiple of that, even where the two lattices match, so it usually meets the face at many different sites. The work of adhesion is the work to part them, or twice the metal's surface energy if that is less. The contact angle follows from it by the Young–Dupré equation.", "method": "r²SCAN+rVV10 with PAW at 450 eV, in the DFT code. The learned potential PET-MAD searched for the face's reconstruction and the film's placing, and DFT relaxed the lowest that it found, with the ceramic's lower half held and the film's outer layers rigid. There is no dipole correction. Each material's crystal and surface energy, and an insulator's band edges, were calculated once beforehand, and aren't among this design's timed runs.", "check_against_measurements": {"summary": "The work of adhesion was compared with published wetting, mostly read at second hand (Harding 1970, Ogino 1973, Li 1992, Gladkikh 2015, and others). Nearly all is of liquid drops, whose works were divided by 0.78, the median ratio of the liquids' measured tensions to the calculated surface energies. On 46 pairs, changes were 0.73 J/m² off, against 0.84 for predicting none, but changes of substrate alone were no better than predicting none, and Fe, Co and Ni on silica came out about 1 J/m² too low. So the least change is supported only for a change of metal. A single contact angle, fitted to all pairs, does better, at 0.60. Pairs that reacted in the laboratory were left out, though some are allowed here, such as Ti on MgO. The angle was not scored, and the height and the barrier are unchecked. Three pairs that were found later, on Y₂O₃ and BaTiO₃, were missed by 0.4 to 0.6 J/m², and leave those figures nearly as they are. Only 16 of the listed crystals were compared, so the rest are unchecked, as are films of Sb, Bi and compounds.", "properties": {"work of adhesion": {"bar": "missed, with an error in a change of 0.73 J/m² where at most 0.45 was allowed, and 73% of signs right where 80% were needed", "least_change_taken_as_resolved": "0.8 J/m²"}}, "failed": {"a work of adhesion's change between two substrates": "an error in a change of 0.68 J/m², against a bar of 0.45 and 0.60 for predicting no change"}}, "warnings": ["The film is perfectly ordered, and none of its elements is let gather at a face. Its contact angle is only formal."], "work_of_adhesion_J_per_m2": 1.01, "work_to_part_J_per_m2": 1.01, "work_to_part_before_sides_relax_J_per_m2": 1.57, "work_to_part_by_PET_MAD_J_per_m2": 0.67, "given_back_as_sides_relax_J_per_m2": {"film": 0.19, "ceramic": 0.37}, "contact_angle_degrees": 114, "metal_surface_energy_J_per_m2": 1.71, "ceramic_surface_energy_mean_of_both_faces_J_per_m2": 0.56, "first_layer_above_highest_ceramic_atom_angstrom": 2.48, "first_layer_to_nearest_ceramic_atom": {"Pt–Ba": {"least_angstrom": 3.17, "mean_angstrom": 3.56, "film_atoms": 15, "film_atoms_near_the_least": 6, "near_means_within_angstrom": 0.35}, "Pt–O": {"least_angstrom": 2.09, "mean_angstrom": 3.64, "film_atoms": 15, "film_atoms_near_the_least": 1, "near_means_within_angstrom": 0.35}, "Sn–Ba": {"least_angstrom": 3.43, "mean_angstrom": 3.54, "film_atoms": 5, "film_atoms_near_the_least": 5, "near_means_within_angstrom": 0.35}, "Sn–O": {"least_angstrom": 2.07, "mean_angstrom": 3.14, "film_atoms": 5, "film_atoms_near_the_least": 2, "near_means_within_angstrom": 0.35}}, "in_the_top_angstrom_of_a_cell_of_the_bare_face": "1 Ba and 1 O", "area_angstrom2": 137.0, "film_principal_strains": [0.0113, -0.0269], "angle_as_laid_between_film_shortest_in_plane_bond_and_face_shortest_repeat_degrees": 15.9, "k_mesh": [5, 1, 1], "electron_barrier_with_HSE06_edges_eV": 2.16, "ceramic_HSE06_gap_on_its_mesh_eV": 3.27, "barrier_range_over_the_middle_atoms_eV": 1.58, "barrier_definition": "The bulk's HSE06 conduction edge, lined up on the electrostatic potential at the slab's middle atoms, less the slab's r²SCAN+rVV10 Fermi level. The range is the span of those atoms' line-ups. That span is between single sites of a thin, relaxed slab, and isn't the mean's error. In 173 test designs the innermost atoms alone moved the mean by at most about 0.25 eV.", "bulk_HSE06_and_r2SCAN_edges_seconds_on_16_CPUs": 16, "crystals": ["Pt₃Sn is indexed in Pm-3m, with a = 4.010 Å, as DFT relaxed it. It started from the Crystallography Open Database's entry 1523555, which PET-MAD relaxed first."], "structure_relaxed_by_PET_MAD": {"cell_angstrom": [[3.902, 3.902, 0.0], [-15.607, 19.508, 0.0], [0.0, 0.0, 26.863]], "elements": ["Ba", "Ba", "Ba", "Ba", "Ba", "Ba", "Ba", "Ba", "Ba", "O", "O", "O", "O", "O", "O", "O", "O", "O", "Ba", "Ba", "Ba", "Ba", "Ba", "Ba", "Ba", "Ba", "Ba", "O", "O", "O", "O", "O", "O", "O", "O", "O", "Ba", "Ba", "Ba", "Ba", "Ba", "Ba", "Ba", "Ba", "Ba", "O", "O", "O", "O", "O", "O", "O", "O", "O", "Pt", "Pt", "Pt", "Pt", "Pt", "Pt", "Pt", "Pt", "Pt", "Pt", "Pt", "Pt", "Pt", "Pt", "Pt", "Sn", "Sn", "Sn", "Sn", "Sn", "Pt", "Pt", "Pt", "Pt", "Pt", "Pt", "Pt", "Pt", "Pt", "Pt", "Pt", "Pt", "Pt", "Pt", "Pt", "Sn", "Sn", "Sn", "Sn", "Sn", "Pt", "Pt", "Pt", "Pt", "Pt", "Pt", "Pt", "Pt", "Pt", "Pt", "Pt", "Pt", "Pt", "Pt", "Pt", "Sn", "Sn", "Sn", "Sn", "Sn", "Pt", "Pt", "Pt", "Pt", "Pt", "Pt", "Pt", "Pt", "Pt", "Pt", "Pt", "Pt", "Pt", "Pt", "Pt", "Sn", "Sn", "Sn", "Sn", "Sn"], "positions_angstrom": [[-9.756, 17.553, 5.5], [-13.657, 17.553, 5.5], [-5.854, 13.652, 5.5], [-9.756, 13.652, 5.5], [-1.952, 9.75, 5.5], [-5.854, 9.75, 5.5], [-13.657, 21.455, 5.5], [1.949, 5.848, 5.5], [-1.952, 5.848, 5.5], [-11.732, 19.492, 5.596], [3.875, 3.886, 5.596], [-7.83, 15.59, 5.596], [-11.732, 15.59, 5.596], [-3.928, 11.689, 5.596], [-7.83, 11.689, 5.596], [-0.027, 3.886, 5.596], [-0.027, 7.787, 5.596], [-3.928, 7.787, 5.596], [-11.705, 15.606, 8.231], [-11.705, 19.508, 8.231], [-7.803, 11.705, 8.231], [-7.803, 15.606, 8.231], [-3.902, 7.803, 8.231], [-3.902, 11.705, 8.231], [0.0, 0.0, 8.231], [0.0, 3.902, 8.231], [0.0, 7.803, 8.231], [-9.754, 17.557, 8.231], [-13.656, 17.557, 8.231], [-5.852, 13.656, 8.231], [-9.754, 13.656, 8.231], [-1.951, 9.754, 8.231], [-5.852, 9.754, 8.231], [1.951, 1.951, 8.231], [1.951, 5.852, 8.231], [-1.951, 5.852, 8.231], [-10.011, 17.67, 11.318], [-13.849, 17.611, 11.018], [-5.617, 13.485, 11.239], [-9.497, 13.54, 11.249], [-1.983, 9.779, 11.02], [-5.738, 9.628, 11.04], [2.042, 1.79, 11.143], [1.986, 5.972, 11.174], [-2.038, 6.03, 11.237], [-11.7, 19.469, 10.784], [-15.53, 19.538, 10.792], [-7.818, 15.828, 11.501], [-11.974, 15.632, 11.728], [-3.843, 11.716, 10.823], [-7.781, 11.8, 10.85], [0.282, 3.876, 11.555], [0.065, 7.771, 10.842], [-3.861, 7.802, 10.799], [-8.457, 19.543, 13.764], [-3.238, 17.35, 14.427], [-17.239, 31.32, 14.374], [-11.773, 29.789, 14.409], [-10.207, 24.761, 14.427], [-7.372, 23.737, 14.261], [-5.989, 18.191, 14.422], [-19.9, 32.27, 14.391], [-14.442, 30.694, 14.388], [-12.985, 25.141, 14.438], [-6.155, 21.134, 14.419], [-5.249, 15.494, 14.387], [-15.392, 33.382, 14.384], [-13.76, 27.888, 14.453], [-11.987, 22.601, 14.337], [-9.341, 21.991, 14.394], [-3.902, 19.877, 13.596], [-18.031, 34.222, 14.384], [-16.408, 28.694, 14.367], [-11.215, 27.22, 13.628], [-7.647, 22.177, 16.704], [-6.235, 16.598, 16.758], [-16.411, 34.572, 16.737], [-14.849, 29.104, 16.741], [-13.26, 23.536, 16.729], [-10.431, 22.892, 16.746], [-4.924, 21.353, 16.782], [-3.528, 15.766, 16.752], [-17.596, 29.807, 16.742], [-12.079, 28.271, 16.75], [-9.512, 20.153, 16.468], [-4.308, 18.579, 16.741], [-18.306, 32.572, 16.736], [-12.853, 31.022, 16.74], [-11.367, 25.579, 16.773], [-8.457, 24.836, 16.582], [-6.95, 19.443, 16.57], [-5.493, 13.863, 16.632], [-15.639, 31.791, 16.639], [-14.053, 26.32, 16.684], [-10.869, 21.242, 19.048], [-5.407, 19.682, 19.048], [-19.453, 33.728, 19.048], [-13.991, 32.167, 19.048], [-12.43, 26.705, 19.048], [-8.138, 20.462, 19.048], [-2.676, 18.901, 19.048], [-16.722, 32.947, 19.048], [-15.161, 27.485, 19.048], [-9.699, 25.924, 19.048], [-8.918, 23.193, 19.048], [-7.358, 17.731, 19.048], [-17.502, 35.678, 19.048], [-15.941, 30.216, 19.048], [-10.479, 28.656, 19.048], [-6.187, 22.413, 19.048], [-4.627, 16.951, 19.048], [-18.672, 30.996, 19.048], [-13.21, 29.436, 19.048], [-11.65, 23.974, 19.048], [-8.528, 18.901, 21.362], [-3.066, 17.341, 21.362], [-17.112, 31.387, 21.362], [-11.65, 29.826, 21.362], [-10.089, 24.364, 21.362], [-7.358, 23.583, 21.363], [-5.797, 18.121, 21.363], [-19.843, 32.167, 21.363], [-14.381, 30.606, 21.363], [-12.82, 25.144, 21.363], [-6.578, 20.852, 21.363], [-5.017, 15.39, 21.363], [-15.161, 33.337, 21.363], [-13.6, 27.875, 21.363], [-12.04, 22.413, 21.363], [-9.309, 21.632, 21.363], [-3.846, 20.072, 21.363], [-17.892, 34.118, 21.363], [-16.332, 28.656, 21.363], [-10.869, 27.095, 21.363]]}, "structure_relaxed_by_DFT": {"cell_angstrom": [[3.902, 3.902, 0.0], [-15.607, 19.508, 0.0], [0.0, 0.0, 26.863]], "elements": ["Ba", "Ba", "Ba", "Ba", "Ba", "Ba", "Ba", "Ba", "Ba", "O", "O", "O", "O", "O", "O", "O", "O", "O", "Ba", "Ba", "Ba", "Ba", "Ba", "Ba", "Ba", "Ba", "Ba", "O", "O", "O", "O", "O", "O", "O", "O", "O", "Ba", "Ba", "Ba", "Ba", "Ba", "Ba", "Ba", "Ba", "Ba", "O", "O", "O", "O", "O", "O", "O", "O", "O", "Pt", "Pt", "Pt", "Pt", "Pt", "Pt", "Pt", "Pt", "Pt", "Pt", "Pt", "Pt", "Pt", "Pt", "Pt", "Sn", "Sn", "Sn", "Sn", "Sn", "Pt", "Pt", "Pt", "Pt", "Pt", "Pt", "Pt", "Pt", "Pt", "Pt", "Pt", "Pt", "Pt", "Pt", "Pt", "Sn", "Sn", "Sn", "Sn", "Sn", "Pt", "Pt", "Pt", "Pt", "Pt", "Pt", "Pt", "Pt", "Pt", "Pt", "Pt", "Pt", "Pt", "Pt", "Pt", "Sn", "Sn", "Sn", "Sn", "Sn", "Pt", "Pt", "Pt", "Pt", "Pt", "Pt", "Pt", "Pt", "Pt", "Pt", "Pt", "Pt", "Pt", "Pt", "Pt", "Sn", "Sn", "Sn", "Sn", "Sn"], "positions_angstrom": [[-9.756, 17.553, 5.5], [-13.657, 17.553, 5.5], [-5.854, 13.652, 5.5], [-9.756, 13.652, 5.5], [-1.952, 9.75, 5.5], [-5.854, 9.75, 5.5], [-13.657, 21.455, 5.5], [1.949, 5.848, 5.5], [-1.952, 5.848, 5.5], [-11.732, 19.492, 5.596], [3.875, 3.886, 5.596], [-7.83, 15.59, 5.596], [-11.732, 15.59, 5.596], [-3.928, 11.689, 5.596], [-7.83, 11.689, 5.596], [-0.027, 3.886, 5.596], [-0.027, 7.787, 5.596], [-3.928, 7.787, 5.596], [-11.705, 15.606, 8.231], [-11.705, 19.508, 8.231], [-7.803, 11.705, 8.231], [-7.803, 15.606, 8.231], [-3.902, 7.803, 8.231], [-3.902, 11.705, 8.231], [0.0, 0.0, 8.231], [0.0, 3.902, 8.231], [0.0, 7.803, 8.231], [-9.754, 17.557, 8.231], [-13.656, 17.557, 8.231], [-5.852, 13.656, 8.231], [-9.754, 13.656, 8.231], [-1.951, 9.754, 8.231], [-5.852, 9.754, 8.231], [1.951, 1.951, 8.231], [1.951, 5.852, 8.231], [-1.951, 5.852, 8.231], [-9.985, 17.649, 11.263], [-13.807, 17.622, 10.996], [-5.627, 13.518, 11.144], [-9.509, 13.562, 11.2], [-1.978, 9.778, 10.995], [-5.745, 9.652, 11.009], [2.078, 1.833, 11.073], [1.993, 5.943, 11.094], [-2.052, 6.006, 11.199], [-11.711, 19.441, 10.778], [-15.609, 19.473, 10.811], [-7.8, 15.842, 11.521], [-11.97, 15.603, 11.768], [-3.875, 11.694, 10.824], [-7.813, 11.764, 10.842], [0.292, 3.861, 11.563], [0.058, 7.789, 10.836], [-3.883, 7.777, 10.773], [-8.516, 19.452, 13.807], [-3.216, 17.382, 14.381], [-17.226, 31.33, 14.334], [-11.768, 29.793, 14.353], [-10.218, 24.704, 14.364], [-7.43, 23.691, 14.281], [-6.005, 18.126, 14.356], [-19.923, 32.265, 14.344], [-14.471, 30.695, 14.334], [-12.998, 25.142, 14.381], [-6.216, 21.031, 14.383], [-5.19, 15.449, 14.334], [-15.383, 33.37, 14.342], [-13.756, 27.872, 14.411], [-12.05, 22.574, 14.322], [-9.412, 21.939, 14.364], [-3.883, 19.906, 13.596], [-18.029, 34.212, 14.333], [-16.406, 28.668, 14.328], [-11.2, 27.192, 13.618], [-7.657, 22.125, 16.655], [-6.221, 16.595, 16.698], [-16.392, 34.582, 16.695], [-14.832, 29.114, 16.694], [-13.261, 23.571, 16.688], [-10.463, 22.881, 16.713], [-4.938, 21.344, 16.707], [-3.519, 15.8, 16.701], [-17.596, 29.827, 16.688], [-12.076, 28.28, 16.689], [-9.543, 20.128, 16.462], [-4.307, 18.598, 16.683], [-18.304, 32.581, 16.681], [-12.848, 31.019, 16.685], [-11.34, 25.582, 16.712], [-8.501, 24.826, 16.568], [-6.955, 19.384, 16.545], [-5.482, 13.88, 16.61], [-15.627, 31.805, 16.611], [-14.03, 26.314, 16.65], [-10.88, 21.26, 19.0], [-5.418, 19.7, 19.0], [-19.464, 33.746, 19.0], [-14.002, 32.185, 19.0], [-12.441, 26.723, 19.0], [-8.149, 20.48, 19.0], [-2.687, 18.92, 19.0], [-16.733, 32.965, 19.0], [-15.172, 27.503, 19.0], [-9.71, 25.942, 19.0], [-8.93, 23.211, 19.0], [-7.369, 17.749, 19.0], [-17.513, 35.697, 19.0], [-15.952, 30.234, 19.0], [-10.49, 28.674, 19.0], [-6.198, 22.431, 19.0], [-4.638, 16.969, 19.0], [-18.684, 31.015, 19.0], [-13.221, 29.454, 19.0], [-11.661, 23.992, 19.0], [-8.539, 18.92, 21.315], [-3.077, 17.359, 21.315], [-17.123, 31.405, 21.315], [-11.661, 29.844, 21.315], [-10.1, 24.382, 21.315], [-7.369, 23.601, 21.315], [-5.808, 18.139, 21.315], [-19.854, 32.185, 21.315], [-14.392, 30.624, 21.315], [-12.831, 25.162, 21.315], [-6.589, 20.87, 21.315], [-5.028, 15.408, 21.315], [-15.172, 33.356, 21.315], [-13.612, 27.893, 21.315], [-12.051, 22.431, 21.315], [-9.32, 21.651, 21.315], [-3.858, 20.09, 21.315], [-17.903, 34.136, 21.315], [-16.343, 28.674, 21.315], [-10.88, 27.113, 21.315]]}, "notes_on_the_results": {"warnings": ["The ceramic's top, from which the height is taken, is at its highest O, and 0.81 Å above the bare face's. Of the atoms in its outer 1 Å, 3 of 9 O have risen by 0.66 to 0.91 Å and 6 of 9 Ba have risen by 0.12 to 0.31 Å. The rest have kept their heights within 0.1 Å."]}, "run_times": ["search of a film's placings with PET-MAD (134 atoms): 100 s on 16 vCPUs (Intel Xeon).", "r²SCAN+rVV10 relaxation of a slab, 5 runs (54 to 134 atoms): 29 to 644 s each on 16 vCPUs (AMD EPYC, Intel Xeon).", "r²SCAN+rVV10 levels of a slab (134 atoms): 133 s on 16 vCPUs (AMD EPYC)."]}